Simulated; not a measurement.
{"material": "amorphous B₆₆C₃₄ at 2.868 g/cm³", "family": "covalent amorphous films", "design": {"base": "B", "second": "C", "second_percent": 34, "third": null, "third_percent": 0, "fourth": null, "fourth_percent": 0, "packing": 104}, "nominal_atomic_percent": {"B": 66.0, "C": 34.0}, "method": "One cell of this glass, which learned potentials quenched from the melt and DFT then relaxed. One cell's values scatter about the glass's. Springs hindered gas molecules from forming while it was hot, and where there is Si they also hinder any O from bonding to C or H. The density is an input. So fast a quench leaves far more dangling bonds than a real film has, and the composition may really crystallise or unmix. VASP then calculated the cells in r²SCAN+rVV10 at one k-point, without spin. A cell counts as relaxed if no force is over 0.15 eV/Å. A learned potential proposes how the ions follow a strain or a field, and directions in which it slides are pinned. That can leave one cell's modulus a fifth too high. The moduli are Voigt's averages, an upper bound. Neighbours are counted within 0.4 Å of the sum of their covalent radii but not across four-membered rings, and their means are over the atoms other than hydrogen. The mean bond length averages each kind of bond's median, and leaves out bonds to hydrogen. The formation energy is from the elements' crystals and molecules, whose runs had their own cutoff and k-meshes, with no correction. The electrons' responses are plain r²SCAN's. The spectrum is of independent electrons on a finer mesh, with the empty bands raised by HSE06's shift. The index is at 633 nm, from ε∞ in a finite field, with that spectrum's dispersion. A defect's absorption can pull a cell's index below √ε∞.", "check_against_measurements": {"summary": "Against measurements on deposited films, at their measured densities, this method's mean error, and its root-mean-square error in a change, were: Young's modulus 15% high and 31% (9 cases, and 4 with no value); index 31% high and 76% (10 cases, and 7 with no value); dielectric constant κ 4% low and 23% (13 cases, and 1 with no value). Over amorphous materials of all sorts, they were 1% high and 2% for 50 bond lengths, and 1% high and 13% for 53 coordination numbers. The index did no better than predicting no change. No formation energy or thermal conductivity was compared.", "properties": {"Young's modulus": {"bar": "missed, with an error in a change of 31%, against a bar of 22% and 143% for predicting no change", "least_change_taken_as_resolved": "37%"}, "dielectric constant κ": {"bar": "missed, with an error in a change of 23%, against a bar of 15% and 40% for predicting no change", "least_change_taken_as_resolved": "27%"}, "mean bond length": {"bar": "missed, with an error in a change of 2.7% among films, against a bar of 2% and 22% for predicting no change", "least_change_taken_as_resolved": "4%"}, "mean coordination number": {"bar": "missed, with an error in a change of 13% (15% among films), against a bar of 10% and 69% for predicting no change", "least_change_taken_as_resolved": "17%"}}, "failed": {"refractive index": "an error in a change of 76%, against a bar of 3.5% and 18% for predicting no change"}}, "atoms_in_the_cell": {"B": 66, "C": 34}, "density_g_per_cm3": 2.868, "youngs_modulus_gpa": 517.825, "mean_coordination": 5.14, "mean_bond_length_angstrom": 1.682, "formation_energy_ev_per_atom": 0.386, "pressure_gpa": 16.051, "bulk_modulus_gpa": 309.84, "shear_modulus_gpa": 211.97, "failures": [], "structure_from_the_learned_potential": {"cubic_cell_side_angstrom": 8.66, "positions_angstrom": {"B": [[5.148, 6.309, 1.487], [7.246, 0.831, 4.125], [0.194, 3.896, 6.393], [4.796, 6.29, 8.405], [3.799, 4.059, 6.494], [1.305, 4.809, 3.698], [2.471, 0.336, 4.393], [4.962, 6.261, 6.558], [4.57, 1.562, 5.704], [4.46, 3.051, 0.039], [1.103, 8.521, 7.173], [2.751, 7.732, 1.391], [0.142, 1.011, 6.138], [6.54, 4.165, 6.957], [0.179, 0.213, 2.216], [2.018, 0.704, 6.003], [3.143, 5.665, 8.304], [7.869, 6.021, 2.537], [1.184, 6.598, 4.708], [6.461, 6.418, 7.849], [3.896, 2.012, 1.426], [4.759, 3.346, 1.778], [3.722, 5.989, 2.347], [6.074, 5.284, 0.579], [7.252, 7.683, 5.01], [0.133, 5.277, 8.335], [4.926, 8.095, 3.344], [2.824, 4.39, 4.016], [3.67, 8.648, 5.674], [0.645, 6.907, 6.431], [6.656, 8.111, 3.276], [5.074, 7.827, 0.745], [6.205, 1.492, 6.243], [6.478, 8.421, 6.715], [0.905, 2.551, 5.742], [3.026, 6.516, 4.54], [2.783, 8.006, 7.003], [0.27, 7.102, 1.804], [1.794, 0.531, 1.526], [0.406, 5.408, 1.466], [7.673, 4.869, 5.392], [5.556, 5.669, 3.983], [4.086, 8.448, 8.184], [5.573, 1.759, 1.881], [2.205, 6.209, 6.238], [5.752, 1.944, 4.56], [0.02, 7.604, 8.063], [4.89, 0.693, 7.08], [6.325, 5.391, 2.288], [7.583, 4.652, 1.345], [8.361, 2.774, 3.224], [1.064, 1.386, 4.453], [3.912, 1.467, 8.45], [4.22, 4.778, 0.692], [2.594, 2.353, 7.867], [7.778, 2.149, 0.827], [4.364, 3.693, 3.449], [0.157, 3.835, 4.544], [0.788, 0.66, 0.074], [5.719, 0.887, 3.27], [6.252, 3.578, 2.626], [5.958, 2.166, 8.222], [1.774, 3.162, 1.473], [2.541, 0.378, 8.612], [8.538, 5.604, 4.063], [4.217, 0.736, 4.196]], "C": [[2.734, 5.356, 1.37], [5.81, 7.168, 4.337], [5.841, 7.313, 5.813], [1.636, 4.607, 2.064], [1.178, 4.336, 7.611], [2.517, 4.916, 7.097], [8.388, 2.342, 7.032], [2.437, 1.848, 2.117], [2.602, 1.775, 3.605], [4.22, 7.506, 2.085], [3.967, 5.407, 3.738], [6.522, 1.266, 0.735], [3.578, 7.018, 5.974], [7.212, 5.08, 8.154], [7.123, 7.803, 8.035], [3.504, 2.735, 5.7], [6.882, 2.643, 7.011], [6.095, 4.583, 5.011], [7.438, 0.508, 5.665], [2.308, 2.194, 6.364], [2.262, 6.547, 0.513], [5.194, 4.726, 6.296], [1.495, 7.849, 2.47], [7.484, 7.856, 1.945], [8.58, 1.242, 3.411], [1.435, 3.108, 8.594], [0.273, 2.151, 8.427], [3.208, 2.941, 4.24], [1.978, 7.639, 3.852], [8.274, 6.546, 5.334], [5.821, 3.408, 4.153], [7.712, 3.227, 1.923], [6.594, 8.372, 0.696], [0.784, 6.557, 0.396]]}}, "structure_relaxed_by_dft": {"cubic_cell_side_angstrom": 8.66, "positions_angstrom": {"B": [[5.18, 6.193, 1.339], [7.274, 0.794, 4.145], [0.164, 3.91, 6.405], [4.65, 6.577, 8.305], [3.769, 4.098, 6.44], [1.292, 4.866, 3.728], [2.43, 0.311, 4.372], [4.975, 6.302, 6.568], [4.569, 1.528, 5.7], [4.654, 3.308, 0.221], [1.132, 8.481, 7.163], [2.748, 7.764, 1.359], [0.136, 1.036, 6.131], [6.57, 4.191, 6.884], [0.207, 0.253, 2.229], [1.976, 0.693, 5.963], [3.039, 5.738, 8.236], [7.831, 6.058, 2.508], [1.182, 6.541, 4.628], [6.38, 6.428, 8.06], [3.931, 2.085, 1.365], [4.879, 3.243, 1.932], [3.73, 5.988, 2.3], [5.864, 4.505, 0.716], [7.266, 7.708, 5.0], [0.038, 5.201, 8.438], [4.918, 8.077, 3.322], [2.83, 4.369, 3.939], [3.649, 8.653, 5.615], [0.661, 6.9, 6.41], [6.661, 8.095, 3.294], [5.128, 7.814, 0.78], [6.19, 1.471, 6.286], [6.453, 8.407, 6.72], [0.914, 2.578, 5.764], [2.984, 6.445, 4.489], [2.811, 8.009, 6.978], [0.252, 7.133, 1.764], [1.798, 0.575, 1.533], [0.43, 5.439, 1.463], [7.693, 4.877, 5.456], [5.597, 5.612, 3.916], [4.102, 8.399, 8.154], [5.64, 1.73, 1.952], [2.213, 6.19, 6.169], [5.816, 1.943, 4.634], [8.656, 7.656, 8.057], [4.921, 0.711, 7.135], [6.3, 5.366, 2.255], [7.632, 4.652, 1.332], [8.367, 2.806, 3.287], [1.077, 1.404, 4.456], [4.061, 1.588, 8.447], [4.157, 5.016, 0.575], [2.466, 2.209, 7.889], [7.809, 2.171, 0.831], [4.457, 3.727, 3.491], [0.188, 3.849, 4.554], [0.829, 0.694, 0.056], [5.735, 0.867, 3.323], [6.341, 3.551, 2.74], [5.975, 2.123, 8.21], [1.785, 3.19, 1.473], [2.571, 0.378, 8.598], [8.473, 5.625, 4.053], [4.148, 0.726, 4.168]], "C": [[2.709, 5.42, 1.324], [5.809, 7.113, 4.314], [5.798, 7.308, 5.752], [1.672, 4.638, 2.042], [1.125, 4.332, 7.641], [2.464, 4.924, 7.072], [8.393, 2.354, 7.017], [2.482, 1.888, 2.1], [2.724, 1.752, 3.582], [4.23, 7.473, 2.05], [3.979, 5.378, 3.69], [6.571, 1.261, 0.78], [3.58, 7.033, 5.925], [7.041, 5.02, 8.247], [7.112, 7.802, 8.033], [3.519, 2.729, 5.723], [6.87, 2.666, 7.024], [6.103, 4.6, 5.074], [7.44, 0.508, 5.695], [2.299, 2.167, 6.38], [2.196, 6.627, 0.452], [5.144, 4.762, 6.291], [1.493, 7.858, 2.438], [7.476, 7.839, 1.962], [8.589, 1.243, 3.413], [1.445, 3.12, 8.596], [0.264, 2.156, 8.417], [3.223, 2.943, 4.262], [1.974, 7.607, 3.819], [8.267, 6.577, 5.351], [5.897, 3.392, 4.247], [7.781, 3.236, 1.936], [6.612, 8.385, 0.718], [0.713, 6.594, 0.334]]}}, "run_times": ["melt and quenches on learned NEPs in LAMMPS, and an anneal on PET-MAD-S 1.6, 6 runs (100 atoms): 3,199 to 5,003 s each on 4 vCPUs (AMD EPYC, Intel Xeon).", "r²SCAN+rVV10 relaxation in VASP, 6 runs (100 atoms): 205 to 991 s each on 16 vCPUs (AMD EPYC, Intel Xeon).", "r²SCAN response to a field in VASP, 3 runs (100 atoms): 865 to 2,111 s each on 16 vCPUs (AMD EPYC).", "r²SCAN+rVV10 force constants in VASP, 3 runs (100 atoms): 603 to 702 s each on 16 vCPUs (AMD EPYC, Intel Xeon).", "r²SCAN+rVV10 elastic constants in VASP, with no result, 2 runs: 227 to 391 s each on 16 vCPUs (AMD EPYC, Intel Xeon).", "HSE06 levels in VASP, 4 runs (100 atoms): 37 to 80 s each on 16 vCPUs (AMD EPYC, Intel Xeon).", "r²SCAN optical spectrum in VASP, 4 runs (100 atoms): 147 to 172 s each on 16 vCPUs (AMD EPYC).", "r²SCAN response to a field in VASP, with no result: 2,535 s on 16 vCPUs (AMD EPYC).", "r²SCAN+rVV10 elastic constants in VASP, 4 runs (100 atoms): 233 to 1,459 s each on 16 vCPUs (AMD EPYC, Intel Xeon)."]}